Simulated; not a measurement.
{"step": "SiF3CH3* → CH3* + SiF3*", "face": "Mo₃Si(110)", "about": "Part of a network of reactions for the thermal atomic layer deposition of Mo3Si on itself. The slab was cut from the crystal at rev-vdW-DF2's lattice (a = 4.891 Å), and is 6.7 Å thick, with its lowest 44% of atoms held and Si outermost. In rev-vdW-DF2 it had the lowest surface energy of 15 endings of 5 low-index faces that aren't polar, each in its smallest cell, at chemical potentials midway between those of the film's equilibria with its two neighbouring solids. In rev-vdW-DF2's tests of this slab with Cl, CO and an adatom, a finer k-mesh than the energies' moved an energy of adsorption by up to 0.008 eV (0.5%), a wider cell (where the site was the same) by 0.005 eV (0.3%), and more held layers by 0.05 eV (3.1%), where the percentages are of those energies' mean size.", "method": "Plane-wave PAW DFT in our DFT code. rev-vdW-DF2 made the structures and vibrations, from starts that learned potentials proposed, and r²SCAN+rVV10, optB88-vdW and RPBE are single points on those structures. optB88-vdW is close kin to rev-vdW-DF2, so their agreement shows little, and RPBE has no dispersion, so it binds large fragments too weakly. A star marks what is adsorbed. Each fragment is alone in its cell on a clean face, where a film that grows is crowded and rough. Energies are electronic, with no zero-point energy unless they say so. The slab is Mo48Si24, with its lowest 32 atoms held, in a cell of 1.35 nm² by 25 Å, with a dipole correction. Its k-mesh is 2×2 shifted for structures and 3×3 shifted for energies, which are extrapolated from a Gaussian smearing of 0.2 eV. Each energy had a search for lower electronic states. rev-vdW-DF2's also tested for a magnet, and the other methods have spin only where it found one. Wavenumbers are with the slab held still, so by the reduced mass the stretch of a bond to one of its atoms is too low, by up to about half where that atom is much the lighter. Reactants and products are each at their lowest found, and apart, from runs that aren't among those timed here. For a metal complex that any cycle doses, a whole silane, H2, O2, O3 and N2O, that is only among the forms in which it lands from the gas. Free molecules and solids were relaxed in rev-vdW-DF2 too, in cells and meshes of their own, and each method has one cutoff for them and the slab. Atoms count as bonded within 1.22 times the sum of their covalent radii plus 0.1 Å, and hollows of different stacking aren't told apart.", "search": "The learned potential PET-MAD began 18 scans and 40 guesses with the bonds half made, and refined the lowest, which it also tried at 24 other places. Another learned potential climbed from 32 copies of the lowest tops. DFT tried 2 of the lowest paths, and a lower one may exist. Moves between sites and conformers are taken to be faster than the step. One calculator jumped between all these structures, which is the likely cause of any warning on its trajectory's energy.", "known_errors": ["Against 15 barriers of small molecules on Ru, Rh, Ir and NiAl, derived from measurements (three are those of functionals that match molecular beams, one of them RPBE), the mean absolute error was 0.41 eV (46% of the mean size) in rev-vdW-DF2, 0.50 (55%) in r²SCAN+rVV10, 0.35 (39%) in optB88-vdW and 0.16 (18%) in RPBE. On average rev-vdW-DF2 put the 7 from the gas 0.56 eV (77%) too low, the 5 splittings on the surface 0.29 eV (31%) too low and the 3 recombinations 0.28 eV (22%) too high. In rev-vdW-DF2, 29 differences between them of over 0.2 eV (0.87 on average) were 58% off, and 86% had the right sign. So rev-vdW-DF2 missed our pass mark (0.2 eV and 25%, with differences under 50% off and 85% right in sign). RPBE met it. Trends between faces are barely tested. No measured case had a halogen, a precursor or a large ligand, or was on Mo or a silicide.", "A random 162 steps were searched again on PET-MAD alone, about three times as hard and from another seed. In rev-vdW-DF2 its top was over 0.1 eV lower (about 14% of a typical barrier) in 24, and that much higher in 11. Only 10 of the lower ones were converged saddles that lead to the products, and those were at most 0.5 eV lower.", "As a test of the program alone, VASP made r²SCAN+rVV10 single points on the same structures for 1099 steps of smaller fragments without spin. Its barriers differed from our DFT code's by a mean 0.004 eV (0.6% of their mean size), and by at most 0.03."], "outcome": "The top is a saddle that was converged on DFT's forces, with a negative curvature along its mode. DFT relaxations from its two sides gave the structures before and after it. Those could stop at 0.05 eV/Å, so either may be a shelf and no true minimum. It's the highest point of a path of several stages, not all of which DFT followed.", "top_above_the_reactants_eV": {"rev-vdW-DF2": 1.0, "r²SCAN+rVV10": 1.07, "optB88-vdW": 1.1, "RPBE": 1.47, "range": "0.47 eV, 41% of their mean size (0.10 eV without RPBE)"}, "top_above_the_free_molecule_eV": {"rev-vdW-DF2": 0.69, "r²SCAN+rVV10": 0.69, "optB88-vdW": 0.69, "RPBE": 1.62, "range": "0.93 eV, 101% of their mean size (0.00 eV without RPBE)", "signs": "agree"}, "reaction_energy_eV": {"rev-vdW-DF2": -0.25, "r²SCAN+rVV10": -0.14, "optB88-vdW": -0.22, "RPBE": -0.08, "range": "0.17 eV, 99% of their mean size (0.11 eV without RPBE)", "signs": "agree"}, "rates": {"about": "By transition-state theory, at kT/h over the highest in free energy of the top and the two sides, with no tunnelling, diffusion or count of equivalent paths. Where two fragments meet, a constant is per site, and is to be multiplied by both coverages. The adsorbate's atoms vibrate harmonically on a rigid slab, with imaginary modes and those under 50 cm⁻¹ raised to that, which understates the entropy of what is loosely bound.", "°C": [200, 300, 400], "forward": {"rev-vdW-DF2_zero_point_change_to_the_top_eV": -0.04, "rev-vdW-DF2_prefactor_over_the_top_at_300_°C_per_s": "5.3e+10", "log10_rate_constant_per_s": {"rev-vdW-DF2": [0.5, 2.3, 3.5], "r²SCAN+rVV10": [-0.2, 1.7, 3.0], "optB88-vdW": [-0.5, 1.4, 2.8], "RPBE": [-4.5, -1.8, 0.1], "range": [5.0, 4.1, 3.4], "range_without_RPBE": [1.0, 0.9, 0.7]}}, "backward": {"rev-vdW-DF2_zero_point_change_to_the_top_eV": 0.0, "rev-vdW-DF2_prefactor_over_the_top_at_300_°C_per_s": "7.6e+10", "log10_rate_constant_per_s": {"rev-vdW-DF2": [-2.4, -0.1, 1.5], "r²SCAN+rVV10": [-2.0, 0.2, 1.8], "optB88-vdW": [-3.2, -0.7, 1.0], "RPBE": [-5.6, -2.7, -0.7], "range": [3.6, 2.9, 2.5], "range_without_RPBE": [1.2, 0.9, 0.8]}}, "from_the_gas": {"about": "Of an ideal gas that is trapped at every collision, and then either leaves or takes this step, on 15 sites a nm².", "collisions_per_site_and_s_at_10_Pa": [8100.0, 7300.0, 6800.0], "log10_chance_per_collision": {"rev-vdW-DF2": [-12.2, -10.8, -9.8], "r²SCAN+rVV10": [-12.2, -10.8, -9.8], "optB88-vdW": [-12.3, -10.9, -9.8], "RPBE": [-22.2, -19.0, -16.8], "range": [10.0, 8.2, 7.0], "range_without_RPBE": [0.1, 0.1, 0.0]}}}, "in_rev-vdW-DF2": {"apart": {"SiF3CH3*": "no bond to the slab", "CH3*": "C to 1 Si", "SiF3*": "Si to 1 Mo"}, "along_the_path": {"before": {"eV_against_the_top_on_the_structures_mesh": -0.08, "parting_C1–Si5_Å": 2.09, "bonded": "C to 1 Mo; Si to 2 Mo and 1 Si; F to 1 Mo"}, "top": {"eV_against_the_top_on_the_structures_mesh": 0.0, "parting_C1–Si5_Å": 2.41, "bonded": "C to 1 Mo; Si to 2 Mo and 2 Si; F to 1 Mo"}, "after": {"eV_against_the_top_on_the_structures_mesh": -1.32, "parting_C1–Si5_Å": 3.68, "bonded": "C to 1 Si; Si to 1 Mo"}}, "at_the_top": {"bonds_to_the_slab_Å": {"C1–Mo(s)": [2.44], "Si5–Mo(s)": [2.49, 3.1], "Si5–Si(s)": [2.88, 2.91], "F8–Mo(s)": [2.26]}, "own_bonds_Å": {"C1–H2": 1.1, "C1–H3": 1.1, "C1–H4": 1.1, "C1–Si5": 2.41, "Si5–F6": 1.62, "Si5–F7": 1.61, "Si5–F8": 1.72}, "bader_charge_e": -0.65, "bader_charges_e": {"C1": -0.38, "H2": -0.01, "H3": 0.04, "H4": 0.03, "Si5": 2.23, "F6": -0.85, "F7": -0.85, "F8": -0.85}, "work_function_eV": {"clean": 4.7, "with_it": 5.13}, "d_band_centre_of_the_bonded_atoms_when_clean_eV": -0.28, "largest_move_of_a_slab_atom_Å": 0.36, "wavenumbers_cm-1": "174i 73 94 111 137 161 190 237 246 300 314 350 437 574 652 761 798 834 1214 1353 1443 2881 2958 3034", "structure_Å": "C1 0.00 0.00 1.92; H2 0.91 -0.60 2.09; H3 -0.46 -0.03 2.92; H4 0.29 1.04 1.72; Si5 -2.36 -0.47 1.92; F6 -2.53 0.82 2.90; F7 -2.14 -1.69 2.95; F8 -4.06 -0.69 1.71; Mo(s) -1.11 -0.36 -0.23; Mo(s) -4.22 -0.64 -0.55; Si(s) -2.52 -2.59 -0.06; Si(s) -2.68 1.64 -0.01"}}, "notes": ["SiF3CH3* is taken as it lands from the gas, with no full bond from its Si to the slab. A form with one may be much lower, and may be the one in which it lands on another face.", "In RPBE the reactant lies above the free molecule at this structure, so that method's rates here mean little."], "run_times": ["a search for a fragment's poses with the learned potential PET-MAD (80 atoms): 849 s on 16 vCPUs (AMD EPYC).", "a search for a step's saddles with the learned potential PET-MAD (80 atoms): 2,480 s on 16 vCPUs (AMD EPYC).", "rev-vdW-DF2 search for a saddle and its ends in our DFT code, with the learned potential PET-MAD choosing the steps, 2 runs (80 atoms): 805 to 1,008 s each on 16 vCPUs (AMD EPYC).", "rev-vdW-DF2 relaxation of a slab in our DFT code (72 atoms): 31 s on 16 vCPUs (AMD EPYC).", "rev-vdW-DF2 single point on a slab in our DFT code, with a search for lower electronic states, 3 runs (72 to 80 atoms): 15 to 368 s each on 16 vCPUs (AMD EPYC).", "r²SCAN+rVV10 single point on a slab in our DFT code, with a search for lower electronic states, 2 runs (72 to 80 atoms): 108 to 223 s each on 16 vCPUs (AMD EPYC).", "optB88-vdW single point on a slab in our DFT code, with a search for lower electronic states, 2 runs (72 to 80 atoms): 43 to 61 s each on 16 vCPUs (AMD EPYC).", "RPBE single point on a slab in our DFT code, with a search for lower electronic states, 2 runs (72 to 80 atoms): 35 to 97 s each on 16 vCPUs (AMD EPYC).", "searches for saddles and their ends with a learned potential, and not DFT (80 atoms): 22 s on one shared H100.", "rev-vdW-DF2 force constants of an adsorbate by finite differences in our DFT code, 2 runs (80 atoms): 365 to 563 s each on 16 vCPUs (AMD EPYC)."]}